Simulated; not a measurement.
{"material": "In₀.₁₈₇₅Al₀.₈₁₂₅As₀.₁₈₇₅P₀.₈₁₂₅/MgS₀.₈₇₅Te₀.₁₂₅ on MgS(110)", "family": "junctions between semiconductors of different families", "design": {"substrate": "MgS", "face": "110", "first": "In0.1875Al0.8125As0.1875P0.8125", "second": "MgS0.875Te0.125"}, "junction": "In₀.₁₈₇₅Al₀.₈₁₂₅As₀.₁₈₇₅P₀.₈₁₂₅/MgS₀.₈₇₅Te₀.₁₂₅ on MgS(110)", "substrate": "MgS", "face": "110", "method": "VASP. Each layer is strained to the substrate's lattice and relaxed in r²SCAN+rVV10. Its band edges are HSE06's, plus the shift that spin–orbit coupling gives the valence edge in r²SCAN. A superlattice of the two, relaxed in r²SCAN, lines them up. An alloy's conduction edge is the centre of its lowest unfolded valley. Its valence edge comes from the centre of its cell's three top levels, split again by the standard three-band formula, with its parents' calculated splitting under this strain and the cell's own strength of spin–orbit coupling.", "check_against_measurements": {"summary": "Against 14 measured junctions between families, the barrier for holes missed by 0.38 eV on average and by up to 0.75. Ten have germanium or its tin alloy as one side, six of them from one laboratory, and all ten steps came out too large in size. Only two join a III–V to a II–VI, and both came out about 0.2 eV too small. The other two, with silicon and copper chloride, came out 0.6 eV too small, and silicon-rich layers were left out of these rules after that was seen. Ten were measured on (001), where the offset depends on the interface's make-up, and all were calculated on (110). Barriers for electrons missed by 0.34 on average, their changes were no better than predicting none, and the gaps weren't scored.", "properties": {"barrier for holes": {"bar": "missed, with values 0.38 eV off on average against a bar of 0.34, though its error in a change is 0.17 where predicting no change has 0.49", "least_change_taken_as_resolved": "0.65 eV"}}, "failed": {"barrier for electrons": "an error in a change of 0.34 eV, against a bar of 0.17 and 0.33 for predicting no change"}}, "limits": "The atoms are at rest and the interfaces abrupt. Each layer is taken as coherent and uniform, whether or not it could be grown so. This method's gaps are mostly too small, by up to about 0.3 eV in cubic III–V compounds, 0.5 in cubic II–VI ones and 0.9 in ZnO, so it can close a narrow gap that is really open. Real interfaces between families mix and dope each other, which is left out. Against the centre of the top levels in cells of 256 atoms, in r²SCAN without spin–orbit coupling, an alloy's valence edge was mostly within 0.04 eV, but up to 0.12 too low in alloys of very unlike anions, whose highest, partly localised level lay up to 0.18 above it. The small cell also mixes the valleys, so the conduction edge can lie 0.3 eV above the cell's lowest level, and is then uncertain by about 0.1.", "definition": "A barrier is the step in energy that a carrier meets in passing from the first layer into the second, as the mean of the superlattice's two interfaces. For electrons it is the second layer's conduction edge less the first's, and for holes the first layer's valence edge less the second's.", "barriers_eV": {"HSE06": {"electrons": 0.317, "holes": 1.121}, "HSE06 with spin–orbit coupling": {"electrons": 0.317, "holes": 1.015}}, "alignment_as_calculated": "of type I, with both carriers in the first layer, though its smaller barrier is near enough to zero for the method's error to change the type", "first_layer": {"material": "In0.1875Al0.8125As0.1875P0.8125", "cell": "one special quasirandom structure of 32 atoms", "unstrained_a_by_Vegards_law_A": 5.58, "mean_strain_in_plane_percent": 1.2, "strain_along_growth_axis_percent": -0.81, "mean_tensile_stress_in_plane_GPa": 2.3, "mean_bond_lengths_A": {"Al–As": 2.453, "Al–P": 2.393, "In–As": 2.604, "In–P": 2.536}, "band_gap_eV": {"HSE06": 2.122, "HSE06 with spin–orbit coupling": 2.104}, "HSE06_valleys_above_conduction_edge_eV": {"X": [0.06, 0.02, 0.0], "Δ": [0.16, 0.16, 0.13], "L": [0.76, 0.76, 0.93, 0.92], "Γ": [0.89]}, "splitting_of_top_two_valence_bands_from_its_parents_under_this_strain_eV": 0.112, "small_cells_own_highest_level_above_the_valence_edge_eV": 0.003, "structure_before_relaxing": {"cell_A": [[7.986, 0.0, 0.0], [0.0, 11.294, 0.0], [0.0, 0.0, 7.835]], "symbols": ["In", "P", "Al", "As", "Al", "P", "Al", "P", "In", "P", "Al", "As", "Al", "P", "Al", "P", "Al", "P", "Al", "P", "Al", "P", "In", "P", "Al", "P", "Al", "P", "Al", "As", "Al", "P"], "positions_A": [[0.0, 0.0, 0.979], [0.0, 1.412, 2.938], [1.997, 2.824, 2.938], [1.997, 4.235, 0.979], [0.0, 0.0, 4.897], [0.0, 1.412, 6.856], [1.997, 2.824, 6.856], [1.997, 4.235, 4.897], [0.0, 5.647, 0.979], [0.0, 7.059, 2.938], [1.997, 8.47, 2.938], [1.997, 9.882, 0.979], [0.0, 5.647, 4.897], [0.0, 7.059, 6.856], [1.997, 8.47, 6.856], [1.997, 9.882, 4.897], [3.993, 0.0, 0.979], [3.993, 1.412, 2.938], [5.99, 2.824, 2.938], [5.99, 4.235, 0.979], [3.993, 0.0, 4.897], [3.993, 1.412, 6.856], [5.99, 2.824, 6.856], [5.99, 4.235, 4.897], [3.993, 5.647, 0.979], [3.993, 7.059, 2.938], [5.99, 8.47, 2.938], [5.99, 9.882, 0.979], [3.993, 5.647, 4.897], [3.993, 7.059, 6.856], [5.99, 8.47, 6.856], [5.99, 9.882, 4.897]]}, "structure_after_relaxing": {"cell_A": [[7.986, 0.0, 0.0], [0.0, 11.294, 0.0], [0.0, 0.0, 7.827]], "symbols": ["In", "P", "Al", "As", "Al", "P", "Al", "P", "In", "P", "Al", "As", "Al", "P", "Al", "P", "Al", "P", "Al", "P", "Al", "P", "In", "P", "Al", "P", "Al", "P", "Al", "As", "Al", "P"], "positions_A": [[-0.02, 0.005, 1.005], [-0.015, 1.504, 3.048], [2.015, 2.775, 3.007], [2.088, 4.143, 0.98], [0.006, -0.02, 4.867], [0.085, 1.416, 6.74], [2.026, 2.777, 6.772], [2.001, 4.256, 4.884], [-0.016, 5.691, 0.99], [-0.006, 7.173, 3.043], [2.018, 8.429, 3.007], [2.089, 9.789, 0.993], [0.006, 5.667, 4.873], [-0.014, 7.151, 6.738], [1.981, 8.463, 6.77], [2.0, 9.904, 4.869], [4.017, -0.002, 0.998], [4.007, 1.398, 2.964], [5.968, 2.821, 2.978], [5.9, 4.23, 1.082], [3.988, -0.039, 4.878], [3.908, 1.309, 6.829], [5.958, 2.82, 6.811], [5.993, 4.341, 4.79], [4.016, 5.657, 1.039], [3.993, 7.07, 2.965], [5.961, 8.478, 2.973], [5.898, 9.816, 0.986], [3.99, 5.616, 4.839], [4.005, 7.044, 6.827], [6.0, 8.509, 6.811], [5.986, 9.924, 4.883]]}}, "second_layer": {"material": "MgS0.875Te0.125", "cell": "one special quasirandom structure of 32 atoms", "unstrained_a_by_Vegards_law_A": 5.748, "mean_strain_in_plane_percent": -1.76, "strain_along_growth_axis_percent": 1.63, "mean_tensile_stress_in_plane_GPa": -1.4, "mean_bond_lengths_A": {"Mg–S": 2.447, "Mg–Te": 2.691}, "band_gap_eV": {"HSE06": 3.56, "HSE06 with spin–orbit coupling": 3.436}, "HSE06_valleys_above_conduction_edge_eV": {"Γ": [0.0], "X": [0.3, 0.3, 0.23], "Δ": [0.49, 0.5, 0.43], "L": [1.71, 1.69, 1.53, 1.52]}, "splitting_of_top_two_valence_bands_from_its_parents_under_this_strain_eV": 0.123, "small_cells_own_highest_level_above_the_valence_edge_eV": 0.09, "structure_before_relaxing": {"cell_A": [[7.986, 0.0, 0.0], [0.0, 11.294, 0.0], [0.0, 0.0, 8.216]], "symbols": ["Mg", "S", "Mg", "S", "Mg", "S", "Mg", "S", "Mg", "S", "Mg", "S", "Mg", "S", "Mg", "S", "Mg", "S", "Mg", "S", "Mg", "Te", "Mg", "S", "Mg", "S", "Mg", "S", "Mg", "S", "Mg", "Te"], "positions_A": [[0.0, 0.0, 1.027], [0.0, 1.412, 3.081], [1.997, 2.824, 3.081], [1.997, 4.235, 1.027], [0.0, 0.0, 5.135], [0.0, 1.412, 7.189], [1.997, 2.824, 7.189], [1.997, 4.235, 5.135], [0.0, 5.647, 1.027], [0.0, 7.059, 3.081], [1.997, 8.47, 3.081], [1.997, 9.882, 1.027], [0.0, 5.647, 5.135], [0.0, 7.059, 7.189], [1.997, 8.47, 7.189], [1.997, 9.882, 5.135], [3.993, 0.0, 1.027], [3.993, 1.412, 3.081], [5.99, 2.824, 3.081], [5.99, 4.235, 1.027], [3.993, 0.0, 5.135], [3.993, 1.412, 7.189], [5.99, 2.824, 7.189], [5.99, 4.235, 5.135], [3.993, 5.647, 1.027], [3.993, 7.059, 3.081], [5.99, 8.47, 3.081], [5.99, 9.882, 1.027], [3.993, 5.647, 5.135], [3.993, 7.059, 7.189], [5.99, 8.47, 7.189], [5.99, 9.882, 5.135]]}, "structure_after_relaxing": {"cell_A": [[7.986, 0.0, 0.0], [0.0, 11.294, 0.0], [0.0, 0.0, 8.262]], "symbols": ["Mg", "S", "Mg", "S", "Mg", "S", "Mg", "S", "Mg", "S", "Mg", "S", "Mg", "S", "Mg", "S", "Mg", "S", "Mg", "S", "Mg", "Te", "Mg", "S", "Mg", "S", "Mg", "S", "Mg", "S", "Mg", "Te"], "positions_A": [[0.002, 0.027, 1.035], [0.025, 1.45, 3.066], [1.991, 2.903, 3.093], [1.986, 4.251, 1.063], [0.156, 0.18, 5.162], [0.018, 1.445, 7.261], [1.837, 3.036, 7.232], [1.968, 4.283, 5.134], [0.041, 5.659, 1.048], [0.035, 6.976, 3.071], [1.97, 8.436, 3.092], [1.955, 9.812, 1.062], [-0.002, 5.725, 5.158], [0.042, 6.992, 7.264], [1.998, 8.493, 7.233], [1.945, 9.803, 5.134], [3.991, -0.142, 1.206], [3.967, 1.462, 3.055], [5.993, 2.853, 3.099], [6.028, 4.269, 1.069], [3.821, 0.02, 4.988], [3.983, 1.43, 7.268], [6.157, 3.019, 7.226], [6.015, 4.28, 5.127], [3.988, 5.616, 1.03], [3.944, 6.972, 3.068], [5.992, 8.272, 2.927], [6.027, 9.815, 1.059], [3.993, 5.673, 5.165], [3.952, 6.985, 7.259], [5.987, 8.324, 7.4], [6.026, 9.795, 5.139]]}}, "superlattice_before_relaxing": {"cell_A": [[7.986, 0.0, 0.0], [0.0, 11.294, 0.0], [0.0, 0.0, 32.178]], "symbols": ["In", "P", "Al", "As", "Al", "P", "Al", "P", "In", "P", "Al", "As", "Al", "P", "Al", "P", "Al", "P", "Al", "P", "Al", "P", "In", "P", "Al", "P", "Al", "P", "Al", "As", "Al", "P", "In", "P", "Al", "As", "Al", "P", "Al", "P", "In", "P", "Al", "As", "Al", "P", "Al", "P", "Al", "P", "Al", "P", "Al", "P", "In", "P", "Al", "P", "Al", "P", "Al", "As", "Al", "P", "Mg", "S", "Mg", "S", "Mg", "S", "Mg", "S", "Mg", "S", "Mg", "S", "Mg", "S", "Mg", "S", "Mg", "S", "Mg", "S", "Mg", "Te", "Mg", "S", "Mg", "S", "Mg", "S", "Mg", "S", "Mg", "Te", "Mg", "S", "Mg", "S", "Mg", "S", "Mg", "S", "Mg", "S", "Mg", "S", "Mg", "S", "Mg", "S", "Mg", "S", "Mg", "S", "Mg", "Te", "Mg", "S", "Mg", "S", "Mg", "S", "Mg", "S", "Mg", "Te"], "positions_A": [[7.966, 0.005, 1.005], [7.971, 1.504, 3.048], [2.015, 2.775, 3.007], [2.088, 4.143, 0.98], [0.006, 11.274, 4.867], [0.085, 1.416, 6.74], [2.026, 2.777, 6.772], [2.001, 4.256, 4.884], [7.97, 5.691, 0.99], [7.98, 7.173, 3.043], [2.018, 8.429, 3.007], [2.089, 9.789, 0.993], [0.006, 5.667, 4.873], [7.972, 7.151, 6.738], [1.981, 8.463, 6.77], [2.0, 9.904, 4.869], [4.017, 11.292, 0.998], [4.007, 1.398, 2.964], [5.968, 2.821, 2.978], [5.9, 4.23, 1.082], [3.988, 11.255, 4.878], [3.908, 1.309, 6.829], [5.958, 2.82, 6.811], [5.993, 4.341, 4.79], [4.016, 5.657, 1.039], [3.993, 7.07, 2.965], [5.961, 8.478, 2.973], [5.898, 9.816, 0.986], [3.99, 5.616, 4.839], [4.005, 7.044, 6.827], [6.0, 8.509, 6.811], [5.986, 9.924, 4.883], [7.966, 0.005, 8.833], [7.971, 1.504, 10.875], [2.015, 2.775, 10.834], [2.088, 4.143, 8.807], [0.006, 11.274, 12.695], [0.085, 1.416, 14.567], [2.026, 2.777, 14.599], [2.001, 4.256, 12.711], [7.97, 5.691, 8.818], [7.98, 7.173, 10.871], [2.018, 8.429, 10.835], [2.089, 9.789, 8.82], [0.006, 5.667, 12.7], [7.972, 7.151, 14.565], [1.981, 8.463, 14.598], [2.0, 9.904, 12.696], [4.017, 11.292, 8.825], [4.007, 1.398, 10.791], [5.968, 2.821, 10.806], [5.9, 4.23, 8.91], [3.988, 11.255, 12.705], [3.908, 1.309, 14.656], [5.958, 2.82, 14.638], [5.993, 4.341, 12.617], [4.016, 5.657, 8.866], [3.993, 7.07, 10.792], [5.961, 8.478, 10.801], [5.898, 9.816, 8.813], [3.99, 5.616, 12.666], [4.005, 7.044, 14.654], [6.0, 8.509, 14.638], [5.986, 9.924, 12.711], [0.002, 0.027, 16.69], [0.025, 1.45, 18.72], [1.991, 2.903, 18.747], [1.986, 4.251, 16.717], [0.156, 0.18, 20.817], [0.018, 1.445, 22.915], [1.837, 3.036, 22.887], [1.968, 4.283, 20.788], [0.041, 5.659, 16.702], [0.035, 6.976, 18.725], [1.97, 8.436, 18.747], [1.955, 9.812, 16.716], [7.984, 5.725, 20.812], [0.042, 6.992, 22.918], [1.998, 8.493, 22.888], [1.945, 9.803, 20.789], [3.991, 11.152, 16.86], [3.967, 1.462, 18.709], [5.993, 2.853, 18.753], [6.028, 4.269, 16.724], [3.821, 0.02, 20.643], [3.983, 1.43, 22.922], [6.157, 3.019, 22.881], [6.015, 4.28, 20.781], [3.988, 5.616, 16.685], [3.944, 6.972, 18.722], [5.992, 8.272, 18.582], [6.027, 9.815, 16.714], [3.993, 5.673, 20.819], [3.952, 6.985, 22.914], [5.987, 8.324, 23.054], [6.026, 9.795, 20.794], [0.002, 0.027, 24.952], [0.025, 1.45, 26.982], [1.991, 2.903, 27.009], [1.986, 4.251, 24.979], [0.156, 0.18, 29.079], [0.018, 1.445, 31.177], [1.837, 3.036, 31.148], [1.968, 4.283, 29.05], [0.041, 5.659, 24.964], [0.035, 6.976, 26.987], [1.97, 8.436, 27.009], [1.955, 9.812, 24.978], [7.984, 5.725, 29.074], [0.042, 6.992, 31.18], [1.998, 8.493, 31.149], [1.945, 9.803, 29.051], [3.991, 11.152, 25.122], [3.967, 1.462, 26.971], [5.993, 2.853, 27.015], [6.028, 4.269, 24.985], [3.821, 0.02, 28.904], [3.983, 1.43, 31.184], [6.157, 3.019, 31.143], [6.015, 4.28, 29.043], [3.988, 5.616, 24.947], [3.944, 6.972, 26.984], [5.992, 8.272, 26.843], [6.027, 9.815, 24.976], [3.993, 5.673, 29.081], [3.952, 6.985, 31.175], [5.987, 8.324, 31.316], [6.026, 9.795, 29.055]]}, "superlattice_after_relaxing": {"cell_A": [[7.986, 0.0, 0.0], [0.0, 11.294, 0.0], [0.0, 0.0, 32.178]], "symbols": ["In", "P", "Al", "As", "Al", "P", "Al", "P", "In", "P", "Al", "As", "Al", "P", "Al", "P", "Al", "P", "Al", "P", "Al", "P", "In", "P", "Al", "P", "Al", "P", "Al", "As", "Al", "P", "In", "P", "Al", "As", "Al", "P", "Al", "P", "In", "P", "Al", "As", "Al", "P", "Al", "P", "Al", "P", "Al", "P", "Al", "P", "In", "P", "Al", "P", "Al", "P", "Al", "As", "Al", "P", "Mg", "S", "Mg", "S", "Mg", "S", "Mg", "S", "Mg", "S", "Mg", "S", "Mg", "S", "Mg", "S", "Mg", "S", "Mg", "S", "Mg", "Te", "Mg", "S", "Mg", "S", "Mg", "S", "Mg", "S", "Mg", "Te", "Mg", "S", "Mg", "S", "Mg", "S", "Mg", "S", "Mg", "S", "Mg", "S", "Mg", "S", "Mg", "S", "Mg", "S", "Mg", "S", "Mg", "Te", "Mg", "S", "Mg", "S", "Mg", "S", "Mg", "S", "Mg", "Te"], "positions_A": [[7.963, 0.046, 1.073], [7.967, 1.626, 3.058], [2.015, 2.897, 3.065], [2.094, 4.254, 1.054], [0.005, 11.396, 4.906], [0.084, 1.535, 6.783], [2.023, 2.897, 6.836], [1.998, 4.368, 4.949], [7.968, 5.704, 1.165], [7.976, 7.301, 3.113], [2.015, 8.554, 3.041], [2.083, 9.845, 0.99], [0.005, 5.777, 4.932], [7.969, 7.265, 6.794], [1.978, 8.579, 6.825], [1.998, 10.017, 4.921], [4.021, 11.268, 1.235], [4.004, 1.52, 3.058], [5.96, 2.952, 2.971], [5.893, 4.294, 1.018], [3.984, 11.373, 4.96], [3.902, 1.431, 6.896], [5.953, 2.941, 6.85], [5.989, 4.451, 4.813], [4.017, 5.71, 1.074], [3.998, 7.186, 2.968], [5.963, 8.599, 3.087], [5.903, 9.879, 1.12], [3.985, 5.733, 4.857], [4.004, 7.158, 6.856], [5.998, 8.624, 6.884], [5.985, 10.049, 4.981], [7.965, 0.125, 8.888], [7.968, 1.625, 10.938], [2.016, 2.894, 10.902], [2.087, 4.26, 8.873], [0.015, 11.397, 12.767], [0.115, 1.424, 14.718], [1.992, 2.842, 14.617], [1.991, 4.38, 12.782], [7.971, 5.807, 8.877], [7.976, 7.291, 10.926], [2.019, 8.541, 10.907], [2.088, 9.901, 8.884], [0.011, 5.801, 12.767], [7.984, 7.198, 14.682], [1.958, 8.537, 14.658], [1.996, 10.015, 12.779], [4.015, 11.408, 8.878], [4.006, 1.517, 10.826], [5.964, 2.949, 10.865], [5.898, 4.348, 8.959], [3.978, 11.383, 12.738], [3.881, 1.445, 14.654], [5.997, 2.806, 14.616], [5.994, 4.465, 12.7], [4.015, 5.776, 8.903], [3.994, 7.178, 10.832], [5.958, 8.597, 10.855], [5.895, 9.935, 8.876], [3.98, 5.755, 12.733], [3.998, 7.185, 14.706], [6.031, 8.548, 14.599], [5.99, 10.051, 12.754], [0.025, -0.052, 16.738], [0.035, 1.343, 18.762], [1.994, 2.782, 18.688], [1.988, 4.088, 16.586], [0.161, 0.044, 20.827], [0.021, 1.341, 22.893], [1.856, 2.92, 22.818], [1.974, 4.178, 20.718], [0.018, 5.571, 16.606], [0.044, 6.858, 18.657], [1.984, 8.31, 18.701], [1.99, 9.739, 16.674], [7.986, 5.617, 20.751], [0.045, 6.888, 22.858], [2.008, 8.372, 22.837], [1.954, 9.682, 20.734], [3.973, 11.222, 16.633], [3.973, 1.355, 18.624], [6.003, 2.73, 18.789], [6.002, 4.168, 16.791], [3.836, -0.122, 20.537], [3.984, 1.29, 22.832], [6.142, 2.895, 22.851], [6.019, 4.18, 20.774], [3.976, 5.539, 16.686], [3.947, 6.86, 18.73], [5.991, 8.145, 18.427], [6.002, 9.783, 16.574], [3.999, 5.56, 20.812], [3.96, 6.882, 22.888], [5.991, 8.224, 22.976], [6.04, 9.654, 20.67], [0.012, -0.091, 24.912], [0.022, 1.332, 26.933], [1.983, 2.781, 26.925], [1.977, 4.141, 24.909], [0.141, 0.04, 29.011], [-0.001, 1.415, 31.042], [1.858, 2.966, 31.052], [1.976, 4.189, 28.952], [0.025, 5.548, 24.902], [0.036, 6.874, 26.918], [1.974, 8.325, 26.922], [1.966, 9.711, 24.91], [7.978, 5.616, 28.998], [0.02, 6.953, 31.083], [2.022, 8.385, 31.05], [1.949, 9.689, 28.955], [3.994, 11.052, 25.069], [3.971, 1.353, 26.934], [6.003, 2.743, 26.95], [6.012, 4.163, 24.936], [3.831, -0.118, 28.848], [3.999, 1.312, 31.152], [6.129, 2.99, 31.071], [6.011, 4.185, 28.951], [3.971, 5.51, 24.915], [3.949, 6.872, 26.951], [5.997, 8.17, 26.781], [6.03, 9.71, 24.91], [4.001, 5.557, 29.04], [3.975, 6.84, 31.202], [5.966, 8.284, 31.364], [6.017, 9.652, 29.025]]}, "run_times": ["r²SCAN+rVV10 relaxation of a strained layer in VASP, 2 runs (32 atoms): 1,059 to 5,589 s each on 16 vCPUs (AMD EPYC).", "r²SCAN and HSE06 levels of a strained layer in VASP, 2 runs (32 atoms): 469 to 1,337 s each on 16 vCPUs (AMD EPYC).", "r²SCAN levels of a strained layer, without and with spin–orbit coupling, in VASP, 2 runs (32 atoms): 235 to 436 s each on 16 vCPUs (AMD EPYC).", "r²SCAN relaxation of the superlattice in VASP (128 atoms): 6,154 s on 60 vCPUs (AMD EPYC)."]}